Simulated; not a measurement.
{"formula": "Tl3PaF8", "space_group": "Pm-3m", "property": "relaxed structure and formation energy", "method": {"name": "r²SCAN", "program": "dft", "known_error": "On compounds of Pa to Cm in our tests, with or without rVV10, it missed over 50 measured formation enthalpies by 0.07 to 0.08 eV per atom and 147 volumes by 2.2% on average. Its competing phases and elements may have used any of our builds. Put on one zero, their energies agreed within 0.13 meV per atom in nine of ten, but about one magnetic run in fifty ended in another state."}, "notes": ["A learned potential took the relaxation's first steps, and DFT finished it. No distortion of lower symmetry was looked for, except any that an order of spins or orbitals brings, so the crystal may be unstable against one.", "The values with spin–orbit coupling rest on a further run, with no atom moved. All the others leave it out. With Pa to Cm we haven't tested the coupling's effect on the formation energy against measurement, and it can differ much between functionals and between programs.", "The hull is built from a list of measured and predicted phases of these elements, in the same method. Most of those were relaxed by a learned potential and then loosely by DFT, which in a few left the potential's cell as it was.", "In our tests the cohesive energies of Th to Cm missed by up to 1 eV per atom.", "Without spin–orbit coupling, which lowers free atoms of Tl, Pb, Bi and Po, the cohesive energy is too high.", "The formation energy is relative to hcp Tl, tetragonal Pa and F₂ molecules.", "Our list of phases has no other structure of this formula, so none was compared.", "Few compounds of Pa have been made, so a missing competing phase is likelier than usual.", "Protactinium has no stable isotope, so this crystal is radioactive.", "Where empty 5f levels set the gap, that in r²SCAN can be far narrower than a hybrid functional's, and we haven't tested it against measurement.", "With spin–orbit coupling a gap in r²SCAN is usually too narrow, so it needn't be nearer the real one than the gap without."], "structure": {"cell": {"a": 6.142}, "sites": [["Tl", "3c", 0, 0.5, 0.5], ["Pa", "1a", 0, 0, 0], ["F", "8g", 0.2085, 0.2085, 0.2085]], "relaxed_in": "r²SCAN", "before_relaxation": {"source": "a calculated one from the Alexandria database", "space_group": "Pm-3m", "cell": {"a": 6.236}, "sites": [["Tl", "3c", 0, 0.5, 0.5], ["Pa", "1a", 0, 0, 0], ["F", "8g", 0.207, 0.207, 0.207]]}}, "values": {"formation_energy_eV_per_atom": -3.046, "energy_above_hull_meV_per_atom": 7, "cohesive_energy_eV_per_atom": 4.68, "band_gap_eV": 3.6, "gap_is_direct": true, "least_direct_gap_eV": 3.6, "density_g_per_cm3": 7.14, "volume_Å3_per_atom": 19.31, "magnetic_order": "none", "formation_energy_with_spin_orbit_eV_per_atom": -3.005, "band_gap_with_spin_orbit_eV": 3.35, "least_direct_gap_with_spin_orbit_eV": 3.35, "dimensions_of_bonding": 3, "is_polar": false, "nearest_neighbours_Å": {"Pa–F": 2.22, "Tl–F": 2.84}, "neighbours": {"Tl": "8 F at 2.84 Å [distorted TlF₈ cube]", "Pa": "8 F at 2.22 Å [PaF₈ cube]", "F": "1 Pa at 2.22 Å and 3 Tl at 2.84 Å"}, "lowest_mixture_of_other_formulas": [{"formula": "Tl2PaF7", "space_group": "C2/c", "share_of_atoms": 0.833, "formation_energy_eV_per_atom": -3.287, "structure_is_from": "Alexandria"}, {"formula": "TlF", "space_group": "Pbcm", "share_of_atoms": 0.167, "formation_energy_eV_per_atom": -1.882, "structure_is_from": "the Materials Project"}], "energy_above_that_mixture_meV_per_atom": 7}, "notes_on_the_results": {"notes": ["Through its 8 F, Tl shares edges with 8 Tl and 4 Pa. Through its 8 F, Pa shares edges with 12 Tl.", "The relaxed crystal is itself among the listed phases, one from Alexandria.", "No moments survive from a start with parallel spins.", "The band gap is direct, at R."]}, "run_times": {"relaxation_and_ground_state": ["The learned potential PET-MAD, first guess at the structure, which DFT may not use (12 atoms): 18 s on 4 vCPUs (AMD EPYC).", "r²SCAN single point, 2 runs (12 atoms): 7 s (32 k-points) and 12 s (54 k-points, spin-polarised) on 4 vCPUs (Intel Xeon).", "r²SCAN relaxation (12 atoms, 54 k-points, 5 steps): 3 s on one H100 GPU.", "r²SCAN relaxation (12 atoms, 256 k-points, 2 steps): 6 s on 16 vCPUs (Intel Xeon).", "r²SCAN single point with band energies, 2 runs (12 atoms, 54 k-points): 7 s (bands at 2 k-points) and 9 s (bands at 19 k-points) on 4 vCPUs.", "r²SCAN+SOC single point with band energies, 2 runs (12 atoms, 32 k-points): 15 s (bands at 8 k-points) and 17 s (with a search for the band edges over many further k-points) on 4 vCPUs (Intel Xeon 6975P-C).", "Together these used 7.3 vCPU-minutes and 3 s of an H100."]}}